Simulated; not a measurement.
{"material": "amorphous SiO₂/largely crystalline HfO₂ with an oxide layer of Ge", "family": "dipole layers between amorphous silica and largely crystalline hafnia", "design": {"dopant": "Ge", "codopant": null, "share": 50}, "added_cations_1e14_per_cm2": {"Ge": 7.26}, "method": "Learned potentials made this structure. NEP89 quenched the two films, and PET-MAD relaxed them, and then, with every mass set to 25 u, melted the middle of the stack at 5000 K, held it at 3200 K for 4.5 ps, cooled it to 1400 K in 9 ps and then to 100 K, and relaxed it. r²SCAN at 500 eV (PAW, Γ point, dipole correction) then relaxed it for up to 12 steps, towards 0.12 eV/Å. Atoms tagged 0 stayed where the potentials put them, and those tagged 2 moved as one body. The undoped stacks' and crystalline oxides' values were calculated beforehand in the DFT code, with the same PAW files. A threshold shift is the vacuum step of a blank, which is the same stack with a layer of HfO₂, less this stack's.", "check_against_measurements": "This method missed its check: for six elements, differences between mean shifts were 0.32 V off, where 0.25 was allowed and predicting no change gives 0.44. That supports a large change's direction, and not its size. The other quantities are unchecked. No measured shift was compared for Ge.", "limits": "There is no silicon channel, gate metal or fixed charge, and the layer was put at the interface by hand. The potentials have no explicit long-range electrostatics. PET-MAD's energies favour large dipoles more than r²SCAN's do, so it probably exaggerates differences between layers. The slab's free faces can set its gap. The melt's height is fixed by an assumed volume for each oxide, which the added thickness mostly repeats.", "note": "This is one small glass. Its step scatters from glass to glass by 0.6 to 1.2 V, depending on the layer, so only the mean of many is a prediction. A state's shares are as the DFT code divides it among the atoms, and another division would give other shares.", "zero_of_the_shifts": "The blank only adds HfO₂ to HfO₂, which should shift nothing, yet its vacuum step lies 0.26 ± 0.05 V from that of the stack with no layer, for an unknown cause. So the zero of these shifts is unsure by about that much, and those from the blank were mostly more negative than the measured ones.", "threshold_shift_of_all_cells_V": {"mean": 0.011, "standard_error": 0.078, "cells": 122, "mean_from_the_stack_with_no_layer": 0.277}, "r2SCAN": {"vacuum_step_hafnia_less_silica_eV": -1.576, "slab_gap_eV": 4.092, "highest_filled_state_shares": {"O": 0.95, "Si": 0.0, "Hf": 0.05, "Ge": 0.0}, "lowest_empty_state_shares": {"O": 0.54, "Si": 0.01, "Hf": 0.2, "Ge": 0.25}, "threshold_shift_V": -0.012, "largest_force_left_eV_per_angstrom": 0.108, "dopants": {"Ge": {"effective_coordination_number": 4.07, "oxygen_bond_angstrom": 1.758, "share_of_its_oxygens_on_Si": 0.24, "share_of_its_oxygens_on_Hf": 0.66}}, "Si_O_Si_bridges": 43, "oxygens_on_one_Si": 10, "O_O_bonds": 0}, "structure_from_the_learned_potentials": {"cell_angstrom": [10.5, 10.5, 29.0], "elements": "O Si O O Si O O O O O O O Si Si O O Si Si O O Si O O O O O O Si Si O Si Si O Si Si Si O Si O O O Si Si O O O O O Si Si O O Si Si O O O O O O Si O O O O Si O O O O Si O O O O Hf O O Hf O O O O O O O Hf O O O O O O Hf O O O O Hf O O O Hf Hf O O Hf Hf O O O O O O O O Hf O Hf O Hf Hf O Hf O Hf O Hf O Hf Hf O Hf O O Hf O Hf Hf O O Hf O Hf Ge O O Ge O O Ge O O O Ge O O Ge O O Ge Ge O O Ge O O O", "tags": "111010100010011100000100100111111011000101011111000100100001010010110010122222112211112221212122112212111122211111121222122221212111212122211211111111111111111111111111", "positions_angstrom": [[4.434, 3.759, 10.162], [2.183, 7.897, 11.867], [10.323, 2.219, 11.031], [10.174, 3.996, 5.168], [5.415, 2.936, 11.151], [6.128, 1.006, 5.646], [5.757, 1.657, 10.186], [4.032, 7.667, 8.269], [0.287, 7.834, 7.484], [8.171, 8.088, 7.834], [3.015, 9.406, 15.319], [9.475, 1.37, 5.559], [5.433, 10.312, 6.54], [3.024, 3.763, 9.39], [9.93, 8.234, 9.738], [9.957, 10.355, 11.094], [9.619, 8.668, 8.234], [2.504, 10.096, 6.802], [2.319, 4.42, 5.547], [2.261, 8.677, 6.0], [0.765, 8.012, 5.94], [6.978, 7.012, 9.926], [1.303, 0.606, 6.429], [10.314, 9.224, 5.329], [8.344, 8.466, 11.745], [5.412, 8.695, 6.223], [7.575, 3.194, 5.47], [2.874, 0.382, 15.978], [4.724, 9.274, 11.811], [6.705, 3.868, 11.57], [7.128, 7.422, 11.479], [9.053, 1.172, 10.92], [10.162, 4.244, 9.751], [4.936, 7.294, 6.965], [7.383, 4.651, 12.824], [0.811, 3.23, 10.244], [6.409, 2.52, 7.772], [6.594, 1.3, 8.834], [6.242, 6.45, 7.412], [1.891, 2.528, 9.166], [8.523, 5.543, 8.392], [9.852, 8.778, 11.244], [10.264, 0.127, 6.213], [8.128, 1.19, 9.541], [2.009, 4.319, 10.628], [3.236, 9.023, 12.429], [1.276, 0.625, 15.982], [5.705, 7.989, 11.978], [9.132, 2.937, 5.877], [0.816, 5.0, 5.8], [6.099, 10.469, 8.023], [2.375, 7.88, 10.251], [6.217, 2.586, 6.147], [9.75, 4.507, 8.266], [2.674, 6.508, 12.52], [9.269, 3.171, 7.481], [0.504, 5.069, 7.398], [4.152, 6.164, 6.089], [0.719, 6.55, 5.236], [4.459, 9.482, 10.21], [3.755, 4.588, 6.319], [3.753, 1.509, 15.276], [2.544, 9.824, 8.394], [3.454, 4.271, 7.883], [0.595, 8.215, 12.13], [7.463, 6.754, 8.405], [4.795, 2.587, 12.587], [5.475, 10.494, 12.536], [3.888, 0.28, 6.399], [4.923, 3.544, 5.821], [3.352, 8.728, 9.281], [9.679, 10.195, 7.676], [9.109, 4.156, 20.112], [2.673, 2.412, 21.812], [10.447, 2.404, 22.006], [4.077, 7.653, 22.302], [2.705, 0.655, 23.763], [7.957, 0.656, 23.763], [2.459, 5.78, 19.652], [6.619, 4.702, 14.302], [10.441, 5.9, 22.011], [7.951, 4.154, 23.778], [8.395, 7.759, 16.244], [6.544, 4.116, 19.67], [6.37, 1.497, 18.654], [9.103, 7.428, 20.02], [9.324, 4.151, 22.302], [2.701, 4.152, 23.772], [0.266, 0.649, 23.822], [3.772, 4.153, 20.173], [2.664, 5.898, 21.815], [3.937, 2.403, 18.319], [7.914, 5.898, 21.816], [7.696, 6.021, 19.77], [7.924, 2.414, 21.816], [10.448, 9.398, 22.003], [0.772, 6.129, 18.503], [3.814, 5.649, 18.16], [1.415, 2.403, 23.394], [7.954, 7.651, 23.767], [3.452, 7.566, 20.162], [5.512, 7.658, 23.832], [4.996, 7.426, 17.944], [7.513, 5.885, 16.002], [9.348, 9.727, 17.959], [8.543, 2.868, 17.931], [4.077, 4.155, 22.302], [6.666, 2.406, 23.399], [5.194, 9.403, 22.01], [0.543, 2.891, 14.395], [4.99, 9.39, 18.77], [0.696, 3.048, 17.202], [0.575, 7.997, 16.396], [3.849, 0.665, 20.136], [7.512, 9.505, 14.177], [0.262, 7.652, 23.827], [5.104, 4.076, 18.286], [5.517, 0.655, 23.824], [9.329, 7.649, 22.299], [5.51, 4.154, 23.831], [7.353, 1.763, 16.54], [4.083, 0.656, 22.298], [2.702, 7.651, 23.769], [6.661, 5.904, 23.402], [5.198, 2.407, 22.009], [7.818, 2.489, 19.735], [5.19, 5.906, 22.016], [2.812, 9.351, 19.467], [2.671, 9.402, 21.814], [9.911, 7.726, 17.99], [4.853, 2.989, 14.534], [9.182, 0.874, 20.148], [1.414, 9.399, 23.394], [2.987, 8.066, 17.76], [7.923, 9.402, 21.815], [2.495, 2.434, 19.745], [0.26, 4.15, 23.828], [9.334, 0.651, 22.297], [6.664, 9.403, 23.396], [8.713, 5.875, 17.929], [1.312, 0.809, 19.416], [1.41, 5.898, 23.398], [6.157, 7.122, 19.485], [10.177, 4.339, 18.302], [2.256, 8.052, 16.138], [0.671, 5.618, 14.03], [8.057, 1.216, 12.214], [10.055, 4.317, 14.265], [9.113, 1.454, 15.732], [8.897, 4.085, 12.994], [7.164, 8.989, 15.814], [3.412, 4.308, 14.329], [3.292, 0.188, 17.571], [5.894, 7.782, 16.1], [10.317, 10.382, 19.214], [6.16, 5.599, 17.342], [7.53, 6.197, 12.422], [6.958, 0.454, 13.333], [9.136, 4.7, 15.73], [5.801, 3.149, 16.516], [4.804, 0.66, 18.529], [0.244, 1.999, 15.872], [1.256, 3.978, 19.639], [6.739, 10.385, 16.734], [2.426, 5.684, 14.034], [6.608, 1.688, 14.54], [0.823, 8.85, 19.298], [2.951, 6.661, 15.391]]}, "structure_after_r2SCAN": {"cell_angstrom": [10.5, 10.5, 29.0], "elements": "O Si O O Si O O O O O O O Si Si O O Si Si O O Si O O O O O O Si Si O Si Si O Si Si Si O Si O O O Si Si O O O O O Si Si O O Si Si O O O O O O Si O O O O Si O O O O Si O O O O Hf O O Hf O O O O O O O Hf O O O O O O Hf O O O O Hf O O O Hf Hf O O Hf Hf O O O O O O O O Hf O Hf O Hf Hf O Hf O Hf O Hf O Hf Hf O Hf O O Hf O Hf Hf O O Hf O Hf Ge O O Ge O O Ge O O O Ge O O Ge O O Ge Ge O O Ge O O O", "tags": "111010100010011100000100100111111011000101011111000100100001010010110010122222112211112221212122112212111122211111121222122221212111212122211211111111111111111111111111", "positions_angstrom": [[4.372, 3.684, 10.078], [2.123, 7.833, 11.843], [10.296, 2.191, 11.065], [10.174, 3.996, 5.168], [5.219, 2.791, 11.108], [6.128, 1.006, 5.646], [5.689, 1.564, 10.152], [4.032, 7.667, 8.269], [0.287, 7.834, 7.484], [8.171, 8.088, 7.834], [2.343, 9.068, 15.105], [9.475, 1.37, 5.559], [5.433, 10.312, 6.54], [2.954, 3.73, 9.346], [9.909, 8.247, 9.745], [9.876, 10.319, 11.155], [9.619, 8.668, 8.234], [2.504, 10.096, 6.802], [2.319, 4.42, 5.547], [2.261, 8.677, 6.0], [0.765, 8.012, 5.94], [6.95, 6.997, 9.913], [1.303, 0.606, 6.429], [10.314, 9.224, 5.329], [8.329, 8.333, 11.79], [5.412, 8.695, 6.223], [7.575, 3.194, 5.47], [2.206, 0.058, 15.719], [4.685, 9.151, 11.775], [6.465, 3.686, 11.66], [7.101, 7.316, 11.482], [9.011, 1.155, 10.957], [10.12, 4.216, 9.76], [4.936, 7.294, 6.965], [7.178, 4.516, 12.839], [0.765, 3.195, 10.237], [6.409, 2.52, 7.772], [6.594, 1.3, 8.834], [6.242, 6.45, 7.412], [1.803, 2.519, 9.107], [8.523, 5.543, 8.392], [9.804, 8.736, 11.265], [10.264, 0.127, 6.213], [8.108, 1.206, 9.568], [1.974, 4.27, 10.62], [3.214, 8.906, 12.418], [0.612, 0.307, 15.713], [5.68, 7.884, 11.997], [9.132, 2.937, 5.877], [0.816, 5.0, 5.8], [6.099, 10.469, 8.023], [2.317, 7.842, 10.227], [6.217, 2.586, 6.147], [9.75, 4.507, 8.266], [2.545, 6.421, 12.497], [9.269, 3.171, 7.481], [0.504, 5.069, 7.398], [4.152, 6.164, 6.089], [0.719, 6.55, 5.236], [4.435, 9.392, 10.194], [3.755, 4.588, 6.319], [3.117, 1.125, 14.954], [2.544, 9.824, 8.394], [3.454, 4.271, 7.883], [0.558, 8.19, 12.14], [7.463, 6.754, 8.405], [4.376, 2.378, 12.402], [5.402, 10.423, 12.421], [3.888, 0.28, 6.399], [4.923, 3.544, 5.821], [3.308, 8.691, 9.268], [9.679, 10.195, 7.676], [8.353, 3.956, 19.927], [1.865, 2.203, 21.606], [9.639, 2.194, 21.8], [3.269, 7.444, 22.096], [1.897, 0.446, 23.557], [7.148, 0.446, 23.557], [1.76, 5.583, 19.468], [6.384, 4.683, 14.269], [9.633, 5.691, 21.805], [7.143, 3.945, 23.571], [7.834, 7.58, 16.142], [5.794, 3.924, 19.461], [5.628, 1.317, 18.467], [8.349, 7.229, 19.854], [8.516, 3.941, 22.096], [1.893, 3.943, 23.566], [-0.542, 0.44, 23.615], [3.013, 3.924, 19.947], [1.856, 5.689, 21.608], [3.176, 2.22, 18.071], [7.106, 5.689, 21.61], [6.933, 5.826, 19.583], [7.115, 2.205, 21.61], [9.639, 9.189, 21.797], [0.089, 5.897, 18.294], [3.132, 5.468, 17.983], [0.606, 2.194, 23.188], [7.145, 7.442, 23.561], [2.735, 7.36, 19.994], [4.704, 7.449, 23.626], [4.316, 7.242, 17.686], [6.962, 5.717, 15.934], [8.703, 9.512, 17.777], [7.826, 2.724, 17.759], [3.269, 3.945, 22.095], [5.857, 2.197, 23.193], [4.385, 9.194, 21.804], [0.277, 2.847, 14.69], [4.267, 9.205, 18.549], [0.085, 2.525, 17.463], [-0.101, 7.706, 16.192], [3.104, 0.494, 19.91], [7.292, 9.426, 14.154], [-0.546, 7.442, 23.62], [4.37, 3.877, 18.065], [4.709, 0.445, 23.618], [8.521, 7.44, 22.093], [4.702, 3.945, 23.624], [6.734, 1.596, 16.387], [3.274, 0.447, 22.092], [1.893, 7.442, 23.563], [5.853, 5.694, 23.196], [4.39, 2.198, 21.803], [7.058, 2.299, 19.547], [4.382, 5.697, 21.809], [2.091, 9.143, 19.299], [1.863, 9.193, 21.607], [9.254, 7.494, 17.83], [4.253, 2.595, 14.356], [8.424, 0.662, 19.94], [0.605, 9.19, 23.188], [2.288, 7.867, 17.601], [7.115, 9.192, 21.608], [1.661, 2.238, 19.442], [-0.549, 3.941, 23.622], [8.526, 0.442, 22.09], [5.855, 9.194, 23.19], [8.003, 5.669, 17.825], [0.615, 0.475, 19.385], [0.601, 5.689, 23.192], [5.433, 6.957, 19.242], [9.48, 4.125, 18.16], [1.577, 7.76, 15.985], [0.358, 5.414, 13.738], [7.994, 1.167, 12.244], [9.766, 4.218, 14.35], [8.541, 1.359, 15.602], [8.62, 3.834, 13.11], [6.656, 8.83, 15.674], [3.038, 4.102, 14.191], [2.583, -0.009, 17.322], [5.374, 7.608, 15.901], [9.594, 10.113, 19.113], [5.468, 5.384, 17.121], [7.458, 6.018, 12.339], [6.837, 0.383, 13.271], [8.874, 4.655, 15.819], [5.116, 2.902, 16.295], [4.055, 0.472, 18.323], [-0.311, 1.74, 15.912], [0.502, 3.845, 19.571], [6.117, 10.22, 16.535], [2.101, 5.504, 13.896], [6.197, 1.607, 14.371], [0.113, 8.571, 19.141], [2.424, 6.373, 15.382]]}, "run_times": ["melt and quench of 2 cells with the learned potential PET-MAD, 64 runs (168 atoms): 2,081 to 5,471 s each on 4 vCPUs (AMD EPYC, Intel Xeon).", "r²SCAN relaxation, 127 runs (168 atoms): 105 to 749 s each on 16 vCPUs (AMD EPYC, Intel Xeon).", "HSE06 single point, 4 runs (168 atoms): 431 to 1,491 s each on 16 vCPUs (AMD EPYC, Intel Xeon)."]}